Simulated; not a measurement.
{"formula": "ScTi4Pt5", "space_group": "P4/mmm", "property": "optical response and colour of a metal", "method": {"name": "r²SCAN", "program": "dft", "known_error": "In our tests on 21 metals, its reflectance near 633 nm missed the measured one by 4 percentage points in the median, but by 19 to 28 in copper, TiN and AuAl₂, and in an earlier test by 38 in VN."}, "notes": ["The spectrum is that of independent particles, without local fields or spin–orbit coupling. The free electrons' damping isn't calculated, but taken as 0.1 eV. The transitions between bands are smeared by 0.1 eV, and their lifetimes, which would smooth peaks and dips, are left out.", "A reflectance is a flat surface's at normal incidence, and the colour is that of its mirror reflection in daylight. They and ε are means over polarisations. The film is free-standing and has that mean ε, and the sunlight is AM1.5G. The sphere is far smaller than the wavelength, and a value for a range is a mean over photon energy.", "These are the figures of the magnetic order that is given, and can change much with that order. The plasma energy and colour can be far off if the moments are false.", "The lowest plasmon is taken as the first energy at which ε₁ rises through zero with an ε₂ under 2, or under 5 if that zero is sharp. The strongest peak of energy loss can lie far higher. Over 8 eV ε₁ often grazes zero, so the plasmon can be many eV wide, and another zero could have counted. Its energy hasn't been tested against measurement.", "The remaining notes are on the crystal's structure and ground state.", "r²SCAN can give a metal moments that are too large, or that the real one lacks, and can choose the wrong order."], "caution": "The crystal's structure or ground state is in some doubt; see the notes after the results.", "values": {"unscreened_plasma_energy_of_free_electrons_eV": 5.12, "least_unscreened_plasma_energy_over_polarisations_eV": 4.99, "polarisation_of_plasmon_and_onset": "none, as they are those of the mean ε", "lowest_plasmon_eV": 12.34, "interband_onset_eV": null, "reflectance_percent": {"450 nm": 47, "550 nm": 54, "633 nm": 59, "650 nm": 60}, "permittivity_at_633_nm": {"ε1": -6.3, "ε2": 21}, "interband_ε2": {"0.5 eV": 27, "0.75 eV": 26, "1 eV": 33, "1.25 eV": 45, "1.5 eV": 33, "2 eV": 20, "3 eV": 13, "5 eV": 12}, "plasmonic_quality_−ε1/ε2_at_633_nm": 0.31, "colour_CIELAB": {"L*": 79, "a*": 1, "b*": 8, "C*": 8}, "sunlight_absorbed_by_an_opaque_piece_percent": 39, "daylight_through_a_10_nm_film_percent": 25, "width_of_hyperbolic_range_eV": 0.0, "absorption_of_a_small_sphere_in_water_um2_per_um3": {"400 to 700 nm": 16, "700 to 1350 nm": 4.8}, "mean_interband_ε2_from_800_to_2500_nm": 33}, "structure": {"cell": {"a": 2.854, "c": 19.312}, "sites": [["Sc", "1a", 0, 0, 0], ["Ti", "2g", 0, 0, 0.2021], ["Ti", "2g", 0, 0, 0.4008], ["Pt", "1d", 0.5, 0.5, 0.5], ["Pt", "2h", 0.5, 0.5, 0.1048], ["Pt", "2h", 0.5, 0.5, 0.3012]], "relaxed_in": "r²SCAN", "starting_structure": "a calculated one from the Alexandria database"}, "ground_state": {"method": "r²SCAN", "program": "dft", "energy_above_hull_meV_per_atom": 64, "magnetic_order": "antiferromagnetic", "kind_of_order_is_decided_in_this_method": false}, "notes_on_the_results": {"notes": ["The free electrons' plasma energy is 5.12 eV (5.0 across c and 5.4 along c). The mean ε₁ first rises through zero at 0.95 eV, but with an ε₂ of 34 that is too damped to count as a plasmon. The lowest zero that is sharp, or has little loss, is the plasmon at 12.34 eV.", "Up to 8 eV, the mean ε₂ of the transitions between bands has a local peak of 45 at 1.2 eV. It is already over 1 at 0.3 eV, the lowest energy that is looked at, so no onset is given. A clear window, in which it stays under 1 just above the plasmon, is looked for only where the plasmon lies under 5 eV.", "At 633 nm, by axis, ε is −8.8 + 25i across c and −1.4 + 12i along c. Depending on the polarisation, it reflects 64% across c and 48% along c, a contrast of 16 points.", "The absorption of a small sphere of it in water has no strong, clear peak between 0.5 and 5 eV, but rises to 47 μm² per μm³ by 5 eV. The sphere's plasmon needs ε₁ near −3.5 and a small ε₂.", "From 2.24 eV to 5.12 eV, ε₁ is negative for one polarisation and positive for another, and that is the widest of several such stretches. But to count as hyperbolic it has to be larger in size than ε₂ in both, and no such range is 0.05 eV wide. Within that stretch it comes nearest at 4.75 eV, where ε is −3.3 + 11i across c and 5.2 + 17i along c.", "The remaining notes are on the crystal's structure and ground state.", "The magnetic order is undecided, since the lowest states are too close to rank with confidence."]}, "run_times": {"this_property": ["r²SCAN single point with independent-particle optics (10 atoms, 576 k-points, 288-point k-mesh for the optics, 175 bands, k·p interpolation between the k-points, spin-polarised): 2.1 min on 16 vCPUs (AMD EPYC)."]}}